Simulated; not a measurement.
{"fragment": "MoCl5", "formula": "MoCl5", "covered_by": "CH3*, 8 in the cell, or 7.1 a nm²", "face": "Mo(110)", "about": "Part of a network of reactions for the thermal atomic layer deposition of Mo on itself. The slab was cut from the crystal at rev-vdW-DF2's lattice (a = 3.149 Å), and is 6.7 Å thick, with its lowest 50% of atoms held. In rev-vdW-DF2's tests of this slab with Cl, CO and an adatom, a finer k-mesh than the energies' moved an energy of adsorption by up to 0.03 eV (1.5%), a wider cell (where the site was the same) by 0.02 eV (0.8%), and more held layers by 0.02 eV (0.9%), where the percentages are of those energies' mean size. ", "method": "Plane-wave PAW DFT in our DFT code. rev-vdW-DF2 made the structures and vibrations, from starts that learned potentials proposed, and r²SCAN+rVV10, optB88-vdW and RPBE are single points on those structures. optB88-vdW is close kin to rev-vdW-DF2, so their agreement shows little. RPBE has no dispersion, so it binds large fragments too weakly, to the slab and to each other. A star marks what is adsorbed. Energies are electronic, with no zero-point energy unless they say so. PET-MAD ran with D3 dispersion. The slab is Mo64, with its lowest 32 atoms held, in a cell of 1.12 nm² by 27.5 Å, with a dipole correction. Its k-mesh is 2×2 shifted for structures and 3×3 for energies, which are extrapolated from a Gaussian smearing of 0.2 eV. Each energy had a search for lower electronic states. rev-vdW-DF2's also tested for a magnet, and the other methods have spin only where it found one. In a bond or a structure the slab's atoms are marked (s) and the layer's (l), and z is from the slab's highest atom under the layer alone. Atoms count as bonded within 1.22 times the sum of their covalent radii plus 0.1 Å, and hollows of different stacking aren't told apart. Wavenumbers are with the slab held still, so by the reduced mass the stretch of a bond to one of its atoms is too low, by up to about half where that atom is much the lighter. The layer is held still too, so the stretch of a heavy atom's bond to one of its light atoms can be several times too low. The layer's copies are spectators, and whatever the equation names is added to them. Every structure has that same count, which stay whole on the slab but are arranged anew, and its energy is taken against the layer alone, as its own search arranged it, which needn't be the lowest way. What is added can squeeze the spectators into the rest of a small cell, which can cost more than on a wide face at this coverage. Only a metal atom that is added, bare or in a complex, may bond to spectators, and not if one of its ligands is their like. Any other bond to one counts as another species, and so as another step. Whether such a layer would form, or last at a process's temperature, isn't tested here.", "the_layer_alone_in_rev-vdW-DF2": {"copies_by_their_bonds": {"C to 2 Mo; H to 1 Mo": 3, "C to 3 Mo": 3, "C to 2 Mo": 2}}, "known_errors": ["Against 9 binding energies of H, O and small molecules on Ru, Rh and Ir, derived from measurements, the mean absolute error was 0.33 eV (29% of the mean size) in rev-vdW-DF2, 0.49 (43%) in r²SCAN+rVV10, 0.33 (29%) in optB88-vdW and 0.29 (25%) in RPBE. In rev-vdW-DF2, all of them were too strong. RPBE's error is mostly that of NH₃ and two alkanes, which it binds too weakly or not at all. In rev-vdW-DF2, 7 differences between them of over 0.2 eV (0.61 on average) were 25% off, and 100% had the right sign. So rev-vdW-DF2 missed our pass mark (0.2 eV and 25%, with differences under 50% off and 85% right in sign). Trends between faces are barely tested. No measured case had a halogen, a precursor or a large ligand, or was on Mo or a compound.", "In all 26 whole reactions that were checked against tabulated enthalpies (of metal halides, carbonyls and RuO₄), all four methods put the way from the gaseous precursor to the film too far uphill, by a mean 1.6 to 1.9 eV a molecule (47% to 57% of the mean size). Their spread doesn't show this error, and how it's shared among the steps is unknown.", "That check is of clean faces. Among spectators only two values were checked, water's binding among O on Ru and CO's barrier to burning among O on Rh (with 0.44 of a layer, against the measured 0.5), and the mean absolute error was 0.18 eV (20% of the mean size) in rev-vdW-DF2, 0.33 (37%) in r²SCAN+rVV10, 0.18 (21%) in optB88-vdW and 0.27 (30%) in RPBE. These are too few for a pass.", "A lower arrangement may exist. A fragment that is no step's reactant has seldom had such a start.", "Of 161 random states and tops on covered faces, a search twice as long from another seed found one lower by over 0.1 eV for 29 (18%), by 1.12 eV at most, and only a higher one for 25. It found one for 1 of the 2 that had none.", "In 14 random cases with no spin in the narrower cells, VASP's r²SCAN+rVV10 gave the saddles' heights over their two ends within 0.008 eV of this program's on average (1.0% of their mean size), and 0.04 eV at worst."], "search": "The learned potential PET-MAD relaxed 56 starts, and then 48 changes to the lowest. The starts brought the free molecule down onto the layer or into a hole in it, or took its poses from the clean face, so a lower form may lie behind a barrier. Some were set aside, as it broke up (4 starts); a spectator rose out of contact with the slab (1 start). Another learned potential relaxed the lowest again. DFT relaxed 6 of the proposed structures.", "reaction": "MoCl5(g) → MoCl5*", "its_energy_eV": {"covered": {"rev-vdW-DF2": -2.1, "r²SCAN+rVV10": -2.44, "optB88-vdW": -1.98, "RPBE": 1.24, "range": "3.68 eV, 190% of their mean size (0.46 eV without RPBE)", "signs": "differ, but only by RPBE's"}, "clean": {"rev-vdW-DF2": -6.33, "r²SCAN+rVV10": -6.95, "optB88-vdW": -6.17, "RPBE": -4.09}}, "rise_from_the_clean_face_eV": {"rev-vdW-DF2": 4.23, "r²SCAN+rVV10": 4.51, "optB88-vdW": 4.19, "RPBE": 5.33, "range": "1.14 eV, 25% of their mean size (0.32 eV without RPBE)", "signs": "agree"}, "entrance": "PET-MAD pressed the molecule through the layer onto the slab and lifted it off in several ways, and DFT relaxed only the highest point of the lowest one or two, with the height of its centre held and springs that keep its bonds from stretching far, which can raise it. A point whose layer then moved by over 0.8 Å is passed over, so the easiest way in may be lower. It lay 4.1 Å from the slab, and at -1.12 eV against the free molecule in rev-vdW-DF2. So no clear barrier over the gas was seen, but the potential may hide one further in.", "in_rev-vdW-DF2": {"bonded": "Mo to 3 Mo; Cl to 1 Mo (×2); Cl to 3 Mo (×2)", "bonded_on_the_clean_face": "Mo to 4 Mo; Cl to 3 Mo (×4)", "bonds_to_the_slab_Å": {"Mo1–Mo(s)": [2.54, 2.73, 2.86], "Cl2–Mo(s)": [2.54], "Cl3–Mo(s)": [2.61, 2.65, 2.95], "Cl4–Mo(s)": [2.57, 2.6, 2.92], "Cl5–Mo(s)": [2.53]}, "own_bonds_Å": {"Mo1–Cl2": 2.34, "Mo1–Cl3": 2.46, "Mo1–Cl4": 2.46, "Mo1–Cl5": 2.34, "Mo1–Cl6": 2.42}, "bader_charge_e": -1.65, "bader_charges_e": {"Mo1": 1.11, "Cl2": -0.53, "Cl3": -0.56, "Cl4": -0.56, "Cl5": -0.53, "Cl6": -0.57}, "work_function_eV": {"the_layer_alone": 3.7, "with_it": 5.25}, "wavenumbers_cm-1": "68 78 105 128 136 159 165 183 186 197 201 210 215 285 286 317 359 365", "to_the_nearest_spectators_Å": ["Cl2–H(l) 2.29", "Cl4–H(l) 2.30", "Cl2–H(l) 2.36"], "structure_Å": "Mo1 0.00 0.00 2.06; Cl2 2.27 0.38 2.46; Cl3 -2.45 -0.21 2.00; Cl4 -0.59 2.39 1.95; Cl5 0.26 -2.29 2.49; Cl6 -0.41 0.39 4.42; Mo(s) 1.69 0.58 0.00; Mo(s) -0.09 -1.99 0.00; Mo(s) -1.11 0.46 -0.19; Mo(s) -2.84 -2.11 -0.22; Mo(s) -3.86 0.47 -0.08; Mo(s) 0.83 3.13 -0.10; Mo(s) -2.04 3.04 -0.07; H(l) 2.75 2.62 2.61; H(l) 1.25 3.77 1.96; H(l) 4.56 0.62 1.93"}, "doubts": ["Some of these results are doubtful; see the notes after them."], "notes_on_the_results": {"doubts": ["In rev-vdW-DF2 2 of 4 starts of MoCl5* on the clean face didn't stay as they were. The lowest of those became MoCl* + 4 Cl*, 1.61 eV below the given state, which may be short-lived.", "On PET-MAD 62 of 64 starts of MoCl5* on the clean face broke up, so it may split as it lands. Its state is only the lowest that stayed whole."]}, "run_times": ["a search for a fragment's layers with the learned potential PET-MAD (128 atoms): 2,259 s on 16 vCPUs (AMD EPYC).", "anneals by molecular dynamics, and relaxations with a learned potential, and not DFT (96 atoms): 105 s on one shared H100.", "relaxations with a learned potential, and not DFT, 2 runs (96 to 102 atoms): 1 to 2 s each on one shared H100.", "rev-vdW-DF2 relaxation of a slab in our DFT code, 11 runs (96 to 102 atoms): 73 to 1,120 s each on 16 vCPUs (AMD EPYC, Intel Xeon).", "rev-vdW-DF2 single point on a slab in our DFT code, with a search for lower electronic states, 4 runs (96 to 102 atoms): 129 to 436 s each on 16 vCPUs (AMD EPYC, Intel Xeon).", "a search for a fragment's poses with the learned potential PET-MAD (70 atoms): 334 s on 16 vCPUs (AMD EPYC).", "a search for a fragment's poses among spectators with the learned potential PET-MAD (102 atoms): 1,315 s on 16 vCPUs (Intel Xeon).", "r²SCAN+rVV10 single point on a slab in our DFT code, with a search for lower electronic states, 2 runs (96 to 102 atoms): 236 to 362 s each on 16 vCPUs (AMD EPYC, Intel Xeon).", "optB88-vdW single point on a slab in our DFT code, with a search for lower electronic states, 2 runs (96 to 102 atoms): 65 to 135 s each on 16 vCPUs (AMD EPYC, Intel Xeon).", "RPBE single point on a slab in our DFT code, with a search for lower electronic states, 2 runs (96 to 102 atoms): 116 to 137 s each on 16 vCPUs (Intel Xeon).", "rev-vdW-DF2 force constants of an adsorbate by finite differences in our DFT code (102 atoms): 685 s on 16 vCPUs (AMD EPYC).", "rev-vdW-DF2 relaxation with a molecule's height held in our DFT code, with the learned potential PET-MAD choosing the steps, 2 runs (102 atoms): 568 to 696 s each on 16 vCPUs (Intel Xeon).", "rev-vdW-DF2 single point on a slab in our DFT code, with a search for lower electronic states (102 atoms): 707 s on 32 vCPUs (Intel Xeon).", "r²SCAN+rVV10 single point on a slab in our DFT code, with a search for lower electronic states (102 atoms): 242 s on 32 vCPUs (AMD EPYC).", "optB88-vdW single point on a slab in our DFT code, with a search for lower electronic states (102 atoms): 551 s on 32 vCPUs (Intel Xeon).", "RPBE single point on a slab in our DFT code, with a search for lower electronic states (102 atoms): 390 s on 32 vCPUs (Intel Xeon)."]}